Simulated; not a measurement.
{"formula": "Li4OsH6", "space_group": "R-3c", "property": "band gap under pressure", "method": {"name": "r²SCAN, from cells of slightly less and more volume with the shape and atoms relaxed, at 0 K", "program": "dft", "known_error": "In our tests of r²SCAN on nine mostly stiff crystals without moments, the gap's dE/d ln V was on average 1.0 eV from the measured one and its dE/dP 7 meV per GPa, though a soft crystal's error per GPa can be many times that."}, "notes": ["The slopes leave out spin–orbit coupling, which can change them.", "The remaining notes are on the crystal's structure and ground state.", "The gap in r²SCAN is typically 20 to 30% too narrow, by our tests.", "With spin–orbit coupling a gap in r²SCAN is usually too narrow, so it needn't be nearer the real one than the gap without."], "caution": "Some of these results are doubtful; see the notes after them.", "structure": {"cell": {"a": 8.201, "c": 10.082}, "sites": [["Li", "6a", 0, 0, 0.25], ["Li", "18e", 0.4022, 0, 0.25], ["Os", "6b", 0, 0, 0], ["H", "36f", 0.0461, 0.1892, 0.4015]], "relaxed_in": "r²SCAN", "starting_structure": "a calculated one from the Materials Project"}, "values": {"gap_slope_with_pressure_meV_per_GPa": 13.4, "gap_slope_with_log_volume_eV": -0.25, "least_direct_gap_slope_with_log_volume_eV": -0.25, "hydrostatic_bulk_modulus_GPa": 18.3}, "ground_state": {"method": "r²SCAN", "program": "dft", "energy_above_hull_meV_per_atom": 0, "band_gap_eV": 3.18, "band_gap_with_spin_orbit_eV": 2.9, "magnetic_order": "none"}, "notes_on_the_results": {"notes": ["With 2% less and more volume (steps of 0.02 in ln V), and the shape and atoms relaxed, the pressure changes by +0.42 and −0.31 GPa, which is a bulk modulus of 18.3 GPa. Each 1% of volume changes a by 0.32% and c by 0.35%.", "The r²SCAN gap changes by +8 meV when squeezed and by −2 meV when stretched, so dE/d ln V is −0.25 eV and dE/dP is 13.4 meV per GPa. The two sides differ, so that slope is rough.", "The gap stays direct, so the least direct gap has nearly the same slope.", "A slope of under 1 eV in the volume is within the method's error, so even its sign is unsure."]}, "run_times": {"this_property": ["r²SCAN relaxation in a fixed cell, 5 runs (22 atoms, 256 k-points): from 6 s (1 step) to 13 s (5 steps) on 16 vCPUs (AMD EPYC), summing to 49 s.", "r²SCAN single point with band energies, 3 runs (22 atoms, 54 k-points, bands at 27 k-points): 9 to 10 s each on 4 vCPUs (AMD EPYC), summing to 29 s.", "Together these used 15 vCPU-minutes."]}}